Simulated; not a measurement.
{"formula": "Ba2MgZrS5", "space_group": "Cmc2_1", "property": "orbital make-up of the electronic states", "method": {"name": "r²SCAN+rVV10, with Löwdin's projections of the states", "program": "our DFT code", "known_error": "In our tests on 61 crystals, our DFT code and VASP agreed within 0.05 eV on a centre and 1 point on a share nine times in ten, but another choice of orbitals often changes a share by 10 to 60% of itself, and typically moves a centre by 0.1 eV, or by 0.3 for an early metal's d and 0.7 for a metal's p."}, "notes": ["Our DFT code projects the states on free atoms' orbitals, made orthogonal by Löwdin's method, and our own script averages over energy, so counts and shares are approximate.", "A shell's centre is the mean energy of the middle 80% of its filled states, over all its element's atoms, and its marks are the means around their 10% and 90% points. Its count includes its share of the bonds, so a formally empty shell has one too.", "Energies are from the valence-band top, and states are counted down to −17 eV. A shell may have gaps between its marks, so its centre is a mean and needn't be a level. Weight in a distant band can pull a mark far out, and the centre too.", "The shares of the highest filled and the lowest empty state are means over any states that are degenerate with them. Those within 0.3 eV can differ, since a flatter band nearby can outweigh that state.", "The rest of the states lies in shells that aren't named, such as most elements' outer s, or in no orbital, as between the atoms. Most metals' empty p shells aren't projected on, so their neighbours' counts and shares take in part of that weight.", "The empty d shell of Ba is projected on for the shares, and not for the counts.", "The d shell of Ba is wide enough to take in part of the neighbours' states, so its weight in the filled states can be too high.", "These states are calculated without spin–orbit coupling, which would split Ba 5p.", "The remaining notes are on the crystal's structure and ground state.", "The gap in r²SCAN+rVV10 is typically 20 to 30% too narrow, by our tests."], "structure": {"cell": {"a": 4.024, "b": 17.643, "c": 12.822}, "sites": [["Ba", "4a", 0, 0.1071, 0], ["Ba", "4a", 0, 0.1303, 0.378], ["Mg", "4a", 0, 0.4456, 0.2342], ["Zr", "4a", 0, 0.212, 0.6677], ["S", "4a", 0, 0.0644, 0.6317], ["S", "4a", 0, 0.283, 0.0366], ["S", "4a", 0, 0.3073, 0.3023], ["S", "4a", 0, 0.3515, 0.684], ["S", "4a", 0, 0.498, 0.9012]], "relaxed_in": "r²SCAN+rVV10", "starting_structure": "a calculated one from the Alexandria database"}, "values": {"filled_shells": {"Ba 5p": {"electrons_per_atom": 6.0, "centre_eV": -11.71, "lower_mark_eV": -12.6, "upper_mark_eV": -10.5}, "Zr 4d": {"electrons_per_atom": 2.5, "centre_eV": null, "lower_mark_eV": null, "upper_mark_eV": -1.4}, "S 3p": {"electrons_per_atom": 5.1, "centre_eV": -1.69, "lower_mark_eV": -3.2, "upper_mark_eV": -0.5}}, "shares_within_0.3_eV_of_the_valence_band_top_percent": {"S 3p": 92, "Ba 5d": 4, "Zr 4d": 1, "the rest": 3}, "shares_within_0.3_eV_of_the_conduction_band_bottom_percent": {"Zr 4d": 68, "Ba 5d": 11, "S 3p": 11, "the rest": 10}, "shares_of_the_highest_filled_state_percent": {"S 3p": 95, "Ba 5d": 2, "the rest": 3}, "shares_of_the_lowest_empty_state_percent": {"Zr 4d": 65, "Ba 5d": 17, "S 3p": 8, "the rest": 11}}, "ground_state": {"method": "r²SCAN+rVV10", "program": "our DFT code", "energy_above_hull_meV_per_atom": 39, "magnetic_order": "none"}, "notes_on_the_results": {"notes": ["Part of Zr 4d lies far down, among the s bands, which pull its lower mark down to −9.6 eV, and can pull its centre too, which comes out at −3.06 eV, so neither is given as a value.", "The highest energy at which Ba 5p holds most of the states is −11.37 eV, with no empty range between that and the next filled states."]}, "run_times": {"this_property": ["Our DFT code, r²SCAN+rVV10 single point with density of states, 2 runs (18 atoms, 147 k-points, 980-point k-mesh for the density of states): 1.7 to 2.0 min each on 16 vCPUs (AMD EPYC).", "Of these, the runs added for the analysis of the shells (methods run: r²SCAN+rVV10) used 28 vCPU-minutes.", "Of these, the runs added for the analysis of the band edges (methods run: r²SCAN+rVV10) used 33 vCPU-minutes.", "A calculation may also rest on runs that weren't added for it."]}}